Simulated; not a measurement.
{"formula": "Ag3BiTe3", "space_group": "R-3", "property": "lattice thermal conductivity", "of": {"temperature_K": 300}, "method": {"name": "the phonons' Boltzmann equation with three-phonon, four-phonon and isotope scattering, and wave-like tunnelling between branches, on forces from r²SCAN+rVV10", "program": "The DFT code, phono3py 4.13 and FourPhonon 1.3, with our own scripts for the force constants", "known_error": "In our tests near 300 K, some in PBEsol, crystals that were too anharmonic for this method or had imaginary modes came out at 0.3 to 4 times the measured value."}, "notes": ["The crystal is taken as perfectly ordered, and any mixing of its elements on one kind of site, as in a solid solution, would usually lower the conductivity, and greatly if their masses differ widely.", "Wavevectors q are in the reciprocal axes of the conventional cell.", "The vibrations are calculated without spin–orbit coupling, which can shift them with such heavy atoms.", "The remaining notes are on the crystal's structure and ground state.", "The ground state's two gaps alone don't show whether spin–orbit coupling has inverted the bands.", "r²SCAN+rVV10 puts Cu's and Ag's filled d levels too high, so such a compound's gap is typically 0.6 to 1.1 eV too narrow, and can close.", "With spin–orbit coupling a gap in r²SCAN+rVV10 is usually too narrow, unless the bands are inverted, so it needn't be nearer the real one than the gap without."], "caution": "Some of these results are doubtful; see the notes after them.", "values": {"conductivity_W_per_m_K": null}, "structure": {"cell": {"a": 7.717, "c": 22.679}, "sites": [["Ag", "18f", 0.0085, 0.3693, 0.3658], ["Bi", "6c", 0, 0, 0.1681], ["Te", "18f", 0.0005, 0.685, 0.4256]], "relaxed_in": "r²SCAN+rVV10", "starting_structure": "a calculated one from the Alexandria database"}, "ground_state": {"method": "r²SCAN+rVV10", "program": "dft", "energy_above_hull_meV_per_atom": 35, "magnetic_order": "none"}, "notes_on_the_results": {"notes": ["The conductivity isn't settled, since at 300 K the calculated widths of its phonons are on average 22.5% of their frequencies, counting none as over 100%, and we trust this perturbation theory only up to 8%. The fitted force constants give no imaginary phonon.", "The solution itself came to 0.29 W/(m K), as a mean over directions. That and the figures below may be far off, and count as no values. In our tests, crystals that were too anharmonic mostly came out at 0.4 to 0.9 times their measured conductivities, but CuI at 4 times. The force constants were fitted to the forces in 100 randomly displaced supercells, with Born charges found by perturbation theory with r²SCAN.", "By direction, the solution came to 0.27 W/(m K) in the plane of a and b, and 0.34 along c.", "The heat capacity is 1.46 MJ/(m³ K). In displacements as large as classical thermal motion's, the cubic forces are 29% of the harmonic ones. The strongest bonds set that figure, which says little of a loosely held atom. Over all the modes, most of which carry little heat, the phonons' widths are on average 22.5% of their frequencies. Four-phonon collisions make 37% of the scattering of those that carry the heat.", "Half of the heat is carried by phonons below 34 cm⁻¹, and nine tenths below 105, in a spectrum that reaches 143. Half is carried by free paths of over 0.37 nm, in modes that hold 6.3% of the heat capacity. Half is carried by phonons that are faster than 0.76 km/s, and half by those that live longer than 0.54 ps. These medians follow whichever modes still carry the heat, so more scattering can raise them.", "By frequency, in steps of 20 cm⁻¹ from zero, the shares of the heat are 35, 20, 14, 11, 7 and 9%, with 4% above 120. By branch, counted from the lowest at each wavevector, the first 6 carry 21, 11, 11, 3, 4 and 4%, and the other 36 together 47%.", "These are the 8 modes with the largest shares of the heat on this mesh of 729 wavevectors, each with its number of equivalent wavevectors, its frequency, speed and lifetime, and their joint share: branch 1 at q = (1/9, 0, 0), ×6, 6 cm⁻¹, 1.1 km/s, 19 ps, 7.0%; branch 3 at q = (0, 0, 1/3), ×2, 14 cm⁻¹, 2.8 km/s, 6.6 ps, 4.4%; branch 2 at q = (1/9, 0, 1/3), ×6, 10 cm⁻¹, 1.3 km/s, 4.0 ps, 1.5%; branch 2 at q = (0, 1/9, 1/3), ×6, 11 cm⁻¹, 1.4 km/s, 3.2 ps, 1.4%; branch 1 at q = (2/9, 0, 0), ×6, 12 cm⁻¹, 0.99 km/s, 7.4 ps, 1.4%; branch 3 at q = (1/9, 0, 0), ×6, 14 cm⁻¹, 2.4 km/s, 0.84 ps, 1.3%; branch 2 at q = (1/9, 0, 0), ×6, 9 cm⁻¹, 1.5 km/s, 1.9 ps, 1.2%; branch 1 at q = (0, 1/9, 1/3), ×6, 9 cm⁻¹, 1.3 km/s, 2.9 ps, 1.1%. The modes nearest Γ also stand for the longer waves that the mesh misses, so their shares, and those of the lowest frequencies, depend on the mesh. The four-phonon rates are sampled at random, so the lifetime and share of a mode that is scattered mostly that way can be far off.", "It would be 18% higher without four-phonon scattering, the same with one isotope of each element, and the same by relaxation times, which treat every collision as resisting the flow. Tunnelling between modes gives 80% of it, or 0.23 W/(m K), which is left out of the shares of the heat above. In grains of 100 nm, whose walls scatter every phonon, it is 0.29 W/(m K), or 100% as much. That includes 0.23 W/(m K) of tunnelling, which was calculated again with the walls' scattering added to the modes' widths. Of the heat in those grains, tunnelling aside, half is carried below 35 cm⁻¹ and nine tenths below 106, and the lowest three branches carry 41%. With tunnelling, the conductivity within such a grain is 0.27 W/(m K) along a, 0.27 along b and 0.34 along c. Tunnelling isn't calculated again for the mean values without four-phonon scattering and with one isotope of each element, but is held at 0.23 W/(m K).", "By the fitted force constants, the lowest optical mode at Γ is 31 cm⁻¹, with 49% of its kinetic energy on Ag, 37% on Bi and 14% on Te; and the lowest mode of the waves that double the cell, at q = (1/2, 0, 1/2), is 20 cm⁻¹, moving the atoms mostly perpendicular to c, with 42% of its kinetic energy on Ag, 38% on Bi and 21% on Te. Under 40 cm⁻¹ the fit can be off by tens of cm⁻¹, and can hide a weak instability. A mode can be low because its atoms are heavy, so these shares needn't show which atom is held most loosely.", "At 300 K its phonons are strongly damped. Heat then also shifts their frequencies, which is left out, and can change the value by a third or more.", "A separate calculation of its harmonic spectrum, by frozen waves, found no imaginary mode at its own wavevectors."]}, "run_times": {"this_property": ["Drawing of randomly displaced supercells: 2 s on 4 vCPUs (Intel Xeon).", "r²SCAN+rVV10 single point, 104 runs: from 9 s (42 atoms, 6 k-points) to 1.8 min (70 atoms, 2×2×2 k-mesh) on 16 vCPUs, summing to 56 min.", "r²SCAN DFPT permittivity and Born charges with their ground state (14 atoms, 4×4×4 k-mesh, 7×7×7 k-mesh for the density and further k-points of its own for the field's response): 4.1 min on 16 vCPUs (AMD EPYC).", "phono3py and FourPhonon, phonon Boltzmann transport with three-phonon scattering and randomly sampled four-phonon processes, after a fit of force constants to given forces (14 atoms, 729 three-phonon q-points): 6.8 min on 16 vCPUs (AMD EPYC).", "Together these used 18 vCPU-hours."]}}